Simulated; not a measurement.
{"formula": "Li2Co(CO3)2", "space_group": "P2_1/c", "property": "magnetic ground state among collinear orders", "method": {"name": "r²SCAN+U (U = 2.3 eV on Co)", "program": "dft", "known_error": "On oxides and halides with a U in our tests, it told rightly whether a magnet has a net moment or is an antiferromagnet in 158 of 184, missed measured ordered moments by 0.3 μB on average, and gave an order to 10 of 11 that really have none. Its competing phases and elements may have used any of our builds. Put on one zero, their energies agreed within 0.13 meV per atom in nine of ten, but about one magnetic run in fifty ended in another state."}, "notes": ["The moments are spins alone, and a site's is that within a sphere whose radius is about 0.4 of its atom's shortest bond.", "In our tests on oxides, the gap in r²SCAN with a U missed measured ones by 0.5 eV on average, and was about as often too wide as too narrow."], "caution": "Some of these results are doubtful; see the notes after them.", "values": {"magnetic_order": "antiferromagnetic", "kind_of_order_is_decided_in_this_method": true, "net_moment_μB_per_formula_unit": 0.0, "site_moments_μB": {"Co": [2.59, -2.59]}, "list_of_orders": [{"order": "the ground state's order (spins opposed in none of the Co–Co pairs at 5.15 Å, all at 5.41 Å and none at 7.25 Å)", "energy_meV_per_magnetic_atom": -3.1}, {"order": "spins opposed in all of the Co–Co pairs at 5.15 Å, all at 5.41 Å and none at 7.25 Å", "energy_meV_per_magnetic_atom": -2.8}, {"order": "spins opposed in none of the Co–Co pairs at 5.15 Å, half at 5.41 Å and all at 7.25 Å", "energy_meV_per_magnetic_atom": -1.6}, {"order": "spins opposed in none of the Co–Co pairs at 5.15 Å, half at 5.41 Å and none at 7.25 Å", "energy_meV_per_magnetic_atom": -1.5}, {"order": "parallel spins", "energy_meV_per_magnetic_atom": 0}]}, "structure": {"cell": {"a": 5.146, "b": 7.249, "c": 8.019, "beta": 111}, "sites": [["Li", "4e", 0.4472, 0.1546, 0.8556], ["Co", "2a", 0, 0, 0], ["C", "4e", 0.1202, 0.6982, 0.2781], ["O", "4e", 0.1261, 0.2015, 0.218], ["O", "4e", 0.201, 0.7002, 0.6765], ["O", "4e", 0.2947, 0.5836, 0.3855]], "relaxed_in": "r²SCAN+U (U = 2.3 eV on Co)", "starting_structure": "a calculated one from the Materials Project"}, "ground_state": {"method": "r²SCAN+U", "program": "dft", "energy_above_hull_meV_per_atom": 54}, "notes_on_the_results": {"notes": ["By their coarse meshes of k-points, the list's energies can be several meV off.", "The crystal's relaxation moved far from the starting structure.", "Another structure of this formula, one from the Materials Project in space group Fdd2, lies 12 meV per atom below the crystal.", "Spins are parallel out to 5.15 Å, and opposed in all of the Co–Co pairs at 5.41 Å and in all at 6.40 Å. The spins form alternating (001) layers, 3.7 Å apart.", "This is the lowest state found from nine collinear starts. The list's distances and energies, per Co, are from rougher runs with fewer k-points, on the structure relaxed from parallel spins. With the full k-points, and relaxed only where that promised a gain, this state lies 3.1 meV per Co below parallel spins. Relaxing this order promised next to no gain, so its structure is the one to which the parallel start relaxed. The list leaves out further states, from −1.4 up.", "The electrons with a U may settle in several states, and this is the lowest that a search found in this cell."]}}